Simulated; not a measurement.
{"formula": "La3Co2Ga2", "space_group": "Immm", "property": "magnetic ground state among collinear orders", "method": {"name": "r²SCAN", "program": "dft", "known_error": "On metals of V to Ni other than oxides and halides in our tests, it told rightly whether a magnet has a net moment or is an antiferromagnet in 82 of 96, made strong magnets' net moments 14% too large on average, and gave moments to 13 of 22 that have no magnetic order. Its competing phases and elements may have used any of our builds. Put on one zero, their energies agreed within 0.13 meV per atom in nine of ten, but about one magnetic run in fifty ended in another state."}, "notes": ["The moments are spins alone, and a site's is that within a sphere whose radius is about 0.4 of its atom's shortest bond.", "r²SCAN puts the magnetic metals Cr, Fe and Co too low in energy beside many of their compounds, so one that has been made can seem unstable, most of all where that element is among its competing phases.", "Plain r²SCAN's moments in the antiferromagnetic metals that we tested were about right where the measured ones are large, but 1 to 2 μB too high where those are about 2 μB or less. Plain r²SCAN also gives moments, small or large, to many metals that have no magnetic order."], "caution": "Some of these results are doubtful; see the notes after them.", "values": {"magnetic_order": "antiferromagnetic", "kind_of_order_is_decided_in_this_method": true, "net_moment_μB_per_formula_unit": 0.0, "site_moments_μB": {"Co": [1.37, -1.37]}, "list_of_orders": [{"order": "the ground state's order (spins opposed in none of the Co–Co pairs at 2.23 Å, none at 4.36 Å, all at 4.41 Å and half at 7.22 Å)", "energy_meV_per_magnetic_atom": -16.1}, {"order": "parallel spins", "energy_meV_per_magnetic_atom": 0}, {"order": "spins opposed in none of the Co–Co pairs at 2.23 Å, all at 4.36 Å, none at 4.41 Å and half at 7.22 Å", "energy_meV_per_magnetic_atom": 1.1}, {"order": "spins opposed in none of the Co–Co pairs at 2.23 Å, none at 4.36 Å, none at 4.41 Å and all at 7.22 Å", "energy_meV_per_magnetic_atom": 4.5}, {"order": "spins opposed in all of the Co–Co pairs at 2.23 Å, none at 4.36 Å, all at 4.41 Å and half at 7.22 Å", "energy_meV_per_magnetic_atom": 80}]}, "structure": {"cell": {"a": 4.374, "b": 4.375, "c": 17.623}, "sites": [["La", "2a", 0, 0, 0], ["La", "4j", 0.5, 0, 0.3226], ["Co", "4i", 0, 0, 0.4364], ["Ga", "4j", 0.5, 0, 0.1307]], "relaxed_in": "r²SCAN", "starting_structure": "a calculated one from the Alexandria database"}, "ground_state": {"method": "r²SCAN", "program": "dft", "energy_above_hull_meV_per_atom": 90}, "notes_on_the_results": {"notes": ["By their coarse meshes of k-points, the list's energies can be several meV off.", "Spins are parallel out to 2.24 Å, and opposed in half of the Co–Co pairs at 4.37 Å and in half at 4.92 Å. The spins form alternating (101) layers, 4.2 Å apart.", "This is the lowest state found from 11 collinear starts. The list's distances and energies, per Co, are from rougher runs with fewer k-points, on the structure relaxed from parallel spins. With the two compared states relaxed and with the full k-points, this state lies 17.9 meV per Co below parallel spins. The list leaves out further states, from +17.1 up.", "In its magnetic order, a distortion strains the crystal by up to 0.2%, which is averaged out in the structure that is given."]}}